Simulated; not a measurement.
{"formula": "VCoPdPt", "space_group": "I-4m2", "property": "relaxed structure and formation energy", "method": {"name": "r²SCAN", "program": "dft", "known_error": "On magnetic metals in our tests, it missed measured formation enthalpies by 0.08 eV per atom and volumes by 2% on average. Its competing phases and elements may have used any of our builds. Put on one zero, their energies agreed within 0.13 meV per atom in nine of ten, but about one magnetic run in fifty ended in another state."}, "notes": ["A learned potential took the relaxation's first steps, and DFT finished it. No distortion of lower symmetry was looked for, except any that an order of spins or orbitals brings, so the crystal may be unstable against one.", "The values with spin–orbit coupling rest on a further run, with no atom moved and the spins started along c. All the others leave it out.", "The hull is built from a list of measured and predicted phases of these elements, in the same method. Most of those were relaxed by a learned potential and then loosely by DFT, which in a few left the potential's cell as it was.", "In our tests the cohesive energies of 22 transition metals missed by 0.4 eV per atom on average, and a compound carries its elements' errors in proportion.", "The states at the Fermi level are averaged over about 0.1 eV.", "Our list of phases has no other structure of this formula, so none was compared.", "r²SCAN puts the magnetic metals Cr, Fe and Co too low in energy beside many of their compounds, so one that has been made can seem unstable, most of all where that element is among its competing phases. In our tests, the formation energies of CoSb, Co₂P, Zr₂Co, HfCo₂, FeGe, FeSi and Cr₃Si lay about 0.1 to 0.2 eV per atom above measured ones, but those of Pt's alloys with Cr or Fe (CrPt₃, FePt, FePt₃ and Fe₃Pt) lay about as far below.", "r²SCAN can give a metal moments that are too large, or that the real one lacks, and can choose the wrong order."], "structure": {"cell": {"a": 3.802, "c": 7.595}, "sites": [["V", "2a", 0, 0, 0], ["Co", "2c", 0, 0.5, 0.25], ["Pd", "2b", 0, 0, 0.5], ["Pt", "2d", 0, 0.5, 0.75]], "relaxed_in": "r²SCAN", "before_relaxation": {"source": "a calculated one from the Alexandria database", "space_group": "I-4m2", "cell": {"a": 3.798, "c": 7.619}, "sites": [["V", "2a", 0, 0, 0], ["Co", "2c", 0, 0.5, 0.25], ["Pd", "2b", 0, 0, 0.5], ["Pt", "2d", 0, 0.5, 0.75]]}}, "values": {"formation_energy_eV_per_atom": -0.291, "energy_above_hull_meV_per_atom": 83, "cohesive_energy_eV_per_atom": 5.09, "band_gap_eV": 0.0, "states_at_fermi_level_per_eV_per_atom": 0.51, "unenhanced_sommerfeld_coefficient_mJ_per_K2_per_mol_of_atoms": 1.21, "density_g_per_cm3": 12.45, "volume_Å3_per_atom": 13.72, "magnetic_order": "ferrimagnetic", "kind_of_order_is_decided_in_this_method": true, "net_moment_μB_per_formula_unit": 0.27, "formation_energy_with_spin_orbit_eV_per_atom": -0.285, "band_gap_with_spin_orbit_eV": 0.0, "states_at_fermi_level_with_spin_orbit_per_eV_per_atom": 0.51, "dimensions_of_bonding": 3, "is_polar": false, "nearest_neighbours_Å": {"Co–Pd": 2.69, "V–Co": 2.69, "V–Pt": 2.69}, "neighbours": {"V": "4 Co at 2.69 Å, 4 Pt at 2.69 Å and 4 Pd at 2.69 Å [cuboctahedron]", "Co": "4 V at 2.69 Å, 4 Pd at 2.69 Å and 4 Pt at 2.69 Å [cuboctahedron]", "Pd": "4 Co at 2.69 Å, 4 Pt at 2.69 Å and 4 V at 2.69 Å [cuboctahedron]", "Pt": "4 V at 2.69 Å, 4 Pd at 2.69 Å and 4 Co at 2.69 Å [cuboctahedron]"}, "shortest_distances_of_other_pairs_Å": {"V–V": 3.8, "Co–Co": 3.8, "Pd–Pd": 3.8, "Pt–Pt": 3.8}, "lowest_mixture_of_other_formulas": [{"formula": "VPdPt", "space_group": "Cmcm", "share_of_atoms": 0.75, "formation_energy_eV_per_atom": -0.498, "structure_is_from": "our own calculations"}, {"formula": "Co", "share_of_atoms": 0.25}], "energy_above_that_mixture_meV_per_atom": 83}, "notes_on_the_results": {"notes": ["The formation energy is relative to bcc V, ferromagnetic fcc Co (lower in r²SCAN than its usual form), fcc Pd (ferromagnetic in r²SCAN, unlike the real metal; the moments lower that metal by about 10 meV per Pd atom) and fcc Pt."]}, "run_times": {"relaxation_and_ground_state": ["The learned potential PET-OMat, first guess at the structure, which DFT may not use (4 atoms): 10 s on 4 vCPUs (AMD EPYC).", "r²SCAN single point (4 atoms, 200 k-points, spin-polarised): 16 s on 4 vCPUs (AMD EPYC).", "r²SCAN relaxation (4 atoms, 800 k-points, spin-polarised, 6 steps): 19 s on 4 vCPUs (AMD EPYC).", "r²SCAN relaxation, 3 runs (spin-polarised): from 18 s (4 atoms, 3,888 k-points, 4 steps) to 59 s (16 atoms, 392 k-points, 4 steps) on 16 vCPUs (AMD EPYC), summing to 2.0 min.", "r²SCAN single point, 6 runs (light settings): from 7 s (4 atoms, 800 k-points) to 32 s (8 atoms, 400 k-points, spin-polarised) on 4 vCPUs (AMD EPYC), summing to 81 s.", "r²SCAN single point, 7 runs (spin-polarised): from 15 s (8 atoms, 432 k-points, light settings) to 70 s (16 atoms, 392 k-points) on 16 vCPUs, summing to 3.4 min.", "r²SCAN single point with band energies (4 atoms, 3,888 k-points, bands at 301 k-points, spin-polarised): 22 s on 16 vCPUs (AMD EPYC).", "r²SCAN single point with density of states (4 atoms, 15×15×15 k-mesh, spin-polarised): 13 s on 16 vCPUs (AMD EPYC).", "r²SCAN+SOC single point with density of states (4 atoms, 15×15×15 k-mesh): 81 s on 16 vCPUs (Intel Xeon).", "Together these used 2.1 vCPU-hours."]}}